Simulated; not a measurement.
{"formula": "YRh2B2C", "space_group": "I4/mmm", "property": "plasma frequency and Fermi velocity", "method": {"name": "r²SCAN", "program": "The DFT code and BoltzTraP2 26.3.1", "known_error": "In our tests on 28 metals, its plasma frequencies missed the measured ones by 13% in the median and were mostly too high, most of all in the magnets Fe and FeSn, at 1.7 and 2.6 times the measured."}, "notes": ["BoltzTraP2 interpolated the bands from 264 irreducible k-points. The sums over the Fermi surface are at 300 K, without spin–orbit coupling. The plasma frequency is Drude's, unscreened. All electrons are taken to have one mean free path λ, which isn't calculated. Correlations that make electrons heavier are left out."], "structure": {"cell": {"a": 3.769, "c": 10.343}, "sites": [["Y", "2a", 0, 0, 0], ["Rh", "4d", 0, 0.5, 0.25], ["B", "4e", 0, 0, 0.3555], ["C", "2b", 0, 0, 0.5]], "relaxed_in": "r²SCAN", "starting_structure": "a calculated one from the Materials Project"}, "values": {"plasma_frequency_eV": 4.63, "rms_fermi_velocity_1e5_m_per_s": 5.41, "resistivity_times_mean_free_path_1e-16_ohm_m2": 13.6, "lowest_plasma_frequency_eV": 4.34, "highest_plasma_frequency_eV": 4.77, "resistivity_times_mean_free_path_along_best_axis_1e-16_ohm_m2": 13.0, "resistivity_times_mean_free_path_along_worst_axis_1e-16_ohm_m2": 15.1}, "ground_state": {"method": "r²SCAN", "program": "dft", "energy_above_hull_meV_per_atom": 0, "magnetic_order": "none"}, "notes_on_the_results": {"notes": ["The plasma frequency is 4.77 eV in the ab plane and 4.34 along c, with a root mean square of 4.63.", "The resistivity times λ is 13.0 × 10⁻¹⁶ Ω m² in the ab plane and 15.1 along c, with a harmonic mean of 13.6."]}, "run_times": {"this_property": ["r²SCAN single point with band energies, 3 runs (6 atoms, 576 k-points): from 6 s (bands at 100 k-points) to 8 s (bands at 320 k-points) on 4 vCPUs (AMD EPYC), summing to 22 s.", "BoltzTraP2, band interpolation and Boltzmann transport, 2 runs (6 atoms, 5 bands): 8 s (100 irreducible k-points) and 10 s (264 irreducible k-points) on 4 vCPUs (Intel Xeon).", "Together these used 2.7 vCPU-minutes."]}}